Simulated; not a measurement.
{"formula": "CeSn3", "space_group": "Pm-3m", "property": "a calculation that gave no result", "of": {"calculation": "magnetocrystalline anisotropy", "settings": {"functional": "r2SCAN", "self-consistent": false}}, "method": {"name": "magnetocrystalline anisotropy, for the crystal as relaxed in r²SCAN", "program": "dft"}, "notes": ["The remaining notes are on the crystal's structure and ground state.", "r²SCAN leaves the 4f electron of trivalent Ce at the Fermi level, which can make an insulator a metal. A partly filled 4f shell has several states in r²SCAN, and a calculation can end in one that is up to 0.1 eV per atom above the lowest.", "r²SCAN can give a metal moments that are too large, or that the real one lacks, and can choose the wrong order."], "caution": "The crystal's structure or ground state is in some doubt; see the notes after the results.", "structure": {"cell": {"a": 4.737}, "sites": [["Ce", "1a", 0, 0, 0], ["Sn", "3c", 0, 0.5, 0.5]], "relaxed_in": "r²SCAN", "starting_structure": "a measured one from the Crystallography Open Database"}, "ground_state": {"method": "r²SCAN", "program": "dft", "energy_above_hull_meV_per_atom": 0, "magnetic_order": "ferromagnetic", "kind_of_order_is_decided_in_this_method": false}, "notes_on_the_results": {"notes": ["No orbital moments are given, since the spins' response to spin–orbit coupling could not be solved. By its cubic symmetry the crystal has no anisotropy of second order.", "The remaining notes are on the crystal's structure and ground state.", "The magnetic order is undecided, since the lowest states are too close to rank with confidence.", "A distortion to a lower symmetry strains the crystal by up to 0.8%, which is averaged out in the structure that is given.", "Spin–orbit coupling takes the ground state's density of states at the Fermi level from 0.76 to 0.31 per eV per atom. So large a change may come from a sharp peak, and is then unreliable."]}, "run_times": {"this_calculation": ["r²SCAN single point with force-theorem magnetic anisotropy, stopped by an error (8 atoms, 250 k-points, spin-polarised): 48 s on 16 vCPUs (AMD EPYC)."]}}